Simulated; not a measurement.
{"formula": "CaTaBO5", "space_group": "C2/c", "property": "effective masses", "method": {"name": "r²SCAN without spin–orbit coupling or phonons, as the bare bands' conductivity masses, averaged over each edge's carriers at 300 K", "program": "The DFT code and BoltzTraP2 26.3.1", "known_error": "We have no test on bands as narrow as its holes', whose masses depend strongly on the functional, and whose real carriers often hop as small polarons, while in our tests the electrons' masses of 12 semiconductors were 8% off HSE06's."}, "notes": ["A carrier's mass is the harmonic mean over directions.", "The distance to the next band is the least at one k-point, among the states within 0.1 eV of the edge.", "Spin–orbit coupling on its heavy atoms can change the masses markedly.", "Coordinates of k are in the reciprocal axes of the conventional cell.", "The remaining notes are on the crystal's structure and ground state.", "In a wide-gap oxide of Ti, V, Nb, Ta, Mo or W, the gap in r²SCAN is typically 0 to 15% below the measured edge of absorption, by our tests."], "values": {"electron_mass_mₑ": 1.3, "electron_masses_by_direction_mₑ": {"at 6° from c": 0.58, "along b": 2.9, "at 6° from the normal to the bc plane": 4.9}, "electron_density_of_states_mass_mₑ": 1.8, "effective_density_of_conduction_states_at_300_K_per_cm3": 6.2e+19, "conduction_bottom_at": "Γ", "distance_to_the_next_conduction_band_eV": 0.58, "hole_mass_mₑ": 3.3, "hole_masses_by_direction_mₑ": {"at 6° from [101]": 2.4, "at 13° from [10−1]": 4.0, "along b": 4.3}, "hole_density_of_states_mass_mₑ": 5.1, "effective_density_of_valence_states_at_300_K_per_cm3": 2.9e+20, "valence_top_at": "near k = (0.29, 0, −0.09)", "distance_to_the_next_valence_band_eV": 0.0}, "structure": {"cell": {"a": 6.432, "b": 8.408, "c": 7.173, "beta": 114.37}, "sites": [["Ca", "4e", 0, 0.3428, 0.25], ["Ta", "4a", 0, 0, 0], ["B", "4e", 0, 0.6833, 0.25], ["O", "4e", 0, 0.0818, 0.25], ["O", "8f", 0.0958, 0.2146, 0.6321], ["O", "8f", 0.1786, 0.4246, 0.8969]], "relaxed_in": "r²SCAN", "starting_structure": "a calculated one from the Alexandria database"}, "ground_state": {"method": "r²SCAN", "program": "dft", "energy_above_hull_meV_per_atom": 89, "magnetic_order": "none"}, "run_times": {"this_property": ["r²SCAN single point with band energies, 5 runs (16 atoms, 48 k-points): from 7 s (bands at 93 k-points) to 19 s (bands at 320 k-points) on 16 vCPUs (AMD EPYC), summing to 67 s.", "BoltzTraP2, band interpolation and Boltzmann transport (16 atoms, 6 bands, 599 irreducible k-points): 8 s on 4 vCPUs (AMD EPYC).", "Together these used 18 vCPU-minutes."]}}